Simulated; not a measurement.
{"formula": "CrTiSbO6", "space_group": "P4_2nm", "property": "electronic permittivity and Born charges", "method": {"name": "HSE06 perturbation theory, with the ions held, on the structure from r²SCAN+U (U = 1 eV on Cr and 1.4 eV on Ti), in its magnetic order", "program": "dft", "known_error": "In our tests of HSE06 on 15 magnetic insulators, beside four in which it gave no value or didn't finish, the electronic permittivity was typically 6% from the measured one, and no crystal's mean error was much over 10%, except in two compounds of Eu, whose values were 20 and 51% too high."}, "notes": ["The indices and the reflectance, at normal incidence, hold well below the gap and above the vibrations, and the polarisability is by Clausius and Mossotti's relation. A single permittivity is a mean over directions, and the single index and the reflectance follow from the mean electronic permittivity. The principal indices are listed lowest first, and the birefringence is their spread.", "Tensors have x along a and y in the plane of a and b, and a Born tensor is that of the atom at its site's listed position, with a row for each direction of the field. An element's sites are numbered in the structure's order.", "The structure's stability wasn't tested in HSE06.", "The values leave out spin–orbit coupling.", "The remaining notes are on the crystal's structure and ground state.", "In our tests on oxides, the gap in r²SCAN with a U missed measured ones by 0.5 eV on average, and was about as often too wide as too narrow.", "r²SCAN+U can choose the wrong magnetic order, or give one to a crystal that really has none."], "values": {"electronic_permittivity": 4.89, "refractive_index": 2.21, "principal_refractive_indices": [2.158, 2.158, 2.317], "birefringence": 0.159, "reflectance_below_the_gap": 0.142, "electronic_polarisability_Å3_per_formula_unit": 13.0, "electronic_permittivity_tensor": [[4.66, 0, 0], [0, 4.66, 0], [0, 0, 5.37]], "born_charges_e": [{"site": "Cr", "mean": 3.43, "tensor": [[3.25, -0.63, 0], [-0.63, 3.25, 0], [0, 0, 3.79]]}, {"site": "Ti", "mean": 5.93, "tensor": [[5.59, -0.66, 0], [-0.66, 5.59, 0], [0, 0, 6.6]]}, {"site": "Sb", "mean": 5.38, "tensor": [[5.28, -0.74, 0], [-0.74, 5.28, 0], [0, 0, 5.59]]}, {"site": "O1", "mean": -2.43, "tensor": [[-2.23, -0.97, -0.35], [-0.97, -2.23, -0.35], [-0.29, -0.29, -2.84]]}, {"site": "O2", "mean": -2.51, "tensor": [[-2.3, -1.06, 0.34], [-1.06, -2.3, 0.34], [0.31, 0.31, -2.92]]}, {"site": "O3", "mean": -2.43, "tensor": [[-2.53, -1.3, 0], [-1.3, -2.53, 0], [0.14, 0.14, -2.23]]}]}, "structure": {"cell": {"a": 4.607, "c": 9.083}, "sites": [["Cr", "2a", 0, 0, 0], ["Ti", "2a", 0, 0, 0.3299], ["Sb", "2a", 0, 0, 0.6663], ["O", "4c", 0.1941, 0.1941, 0.4986], ["O", "4c", 0.1945, 0.1945, 0.1693], ["O", "4c", 0.1961, 0.1961, 0.8324]], "relaxed_in": "r²SCAN+U (U = 1 eV on Cr and 1.4 eV on Ti)", "starting_structure": "a calculated one from the Materials Project"}, "ground_state": {"method": "r²SCAN+U", "program": "dft", "energy_above_hull_meV_per_atom": 2, "magnetic_order": "antiferromagnetic"}, "run_times": {"this_property": ["HSE06 single point (36 atoms, 16 k-points, spin-polarised): 80 s on 16 vCPUs (AMD EPYC).", "HSE06 DFPT permittivity and Born charges with their ground state (36 atoms, 16 k-points, further k-points of its own for the field's response, spin-polarised): 5.7 min on 32 vCPUs (AMD EPYC).", "Together these used 3.4 vCPU-hours."]}}